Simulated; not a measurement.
{"formula": "SrWO4", "space_group": "I4_1/a", "property": "relaxed structure and ground state", "method": {"name": "PBE", "program": "dft", "in_general": "The crystal is relaxed with density functional theory in a plane-wave PAW code, using PBE, a GGA functional, with spin. DFT starts from a learned potential's guess (PET-MAD or PET-OMat) where that lies near the starting structure, and from the starting structure too where the guess goes far. A few collinear magnetic orders are tried wherever a moment survives, and the relaxation keeps the starting symmetry unless such an order lowers it. All this is at 0 K, for perfectly ordered crystals, without zero-point energy, spin–orbit coupling, a Hubbard U or long-range dispersion forces."}, "structure": {"origin_choice": 2, "cell": {"a": 5.488, "c": 12.125}, "sites": [["Sr", "4a", 0, 0.25, 0.125], ["W", "4b", 0, 0.25, 0.625], ["O", "16f", 0.137, 0.0134, 0.7068]], "relaxed_in": "PBE", "starting_structure": "a calculated one from the Materials Project", "before_relaxation": {"space_group": "I4_1/a", "origin_choice": 2, "cell": {"a": 5.44, "c": 11.94}, "sites": [["Sr", "4a", 0, 0.25, 0.125], ["W", "4b", 0, 0.25, 0.625], ["O", "16f", 0.1422, 0.0144, 0.708]]}}, "values": {"volume_Å3_per_atom": 15.22, "density_g_per_cm3": 6.1, "formation_energy_eV_per_atom": -2.685, "band_gap_eV": 4.45, "least_direct_gap_eV": 4.45, "magnetic_order": "none"}, "notes_on_the_results": {"notes": ["Relaxed SrWO₄: space group I4_1/a, 12 atoms in the primitive cell, 15.22 Å³ per atom, 6.10 g/cm³", "Neighbours: Sr has 8 O (4 at 2.61 and 4 at 2.65 Å) [SrO₈ triangular dodecahedron]. W has 4 O at 1.80 Å [WO₄ tetrahedron]. O has 1 W at 1.80 Å and 2 Sr at 2.61 and 2.65 Å. The shortest Sr–W distance is 3.88 Å.", "Formation energy: −2.685 eV per atom, from fcc Sr (space group Fm-3m), bcc W (space group Im-3m) and O₂ molecules.", "Magnetism: no moments survive from a start with parallel spins.", "Band gap (PBE): 4.45 eV, direct, at Γ."]}, "run_times": {"this_calculation": ["PBE single point, 2 runs (12 atoms): 5 s (200 k-points) and 12 s (75 k-points, spin-polarised) on 4 vCPUs.", "PBE relaxation (12 atoms, 75 k-points, 6 steps): 16 s on 4 vCPUs (Intel Xeon).", "PBE single point with band energies, 2 runs (12 atoms, 75 k-points): 5 s (bands at 49 k-points) and 9 s (bands at 3 k-points) on 4 vCPUs.", "Together these used 3.1 vCPU-minutes."]}}